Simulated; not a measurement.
{"formula": "AgCuZnSiTe4", "space_group": "I-4", "property": "point defect", "of": {"defect": "Cu vacancy"}, "method": {"name": "r²SCAN+rVV10 supercell at one k-point, searched from several starting structures in PBEsol, corrected for its size, and set against HSE06's band edges", "program": "VASP 6.6.1, with our DFT code for the band edges and the permittivity, and pydefect 0.10.1 for the correction", "known_error": "This sort of defect wasn't checked systematically, but donors' levels deeper than 0.1 eV were 0.4 eV from measured ones on average, and anion vacancies' 0.6 eV; formation energies were 0.5 eV off for Schottky and Frenkel pairs, nearly all in halides, and a like calculation of neutral oxygen vacancies was 0.8 eV off."}, "notes": ["The remaining notes are on the crystal's structure and ground state.", "The ground state's two gaps alone don't show whether spin–orbit coupling has inverted the bands.", "r²SCAN+rVV10 puts Cu's and Ag's filled d levels too high, so such a compound's gap is typically 0.6 to 1.1 eV too narrow, and can close.", "With spin–orbit coupling a gap in r²SCAN+rVV10 is usually too narrow, unless the bands are inverted, so it needn't be nearer the real one than the gap without."], "caution": "Some of these results are doubtful; see the notes after them.", "values": {"host_band_gap_eV": 0.98, "stable_charges": [0, -1], "transition_levels": [{"charges": "0/-1", "above_valence_band_eV": 0.04, "below_conduction_band_eV": 0.94, "kind": "shallow acceptor"}], "formation_energy_with_fermi_level_at_valence_band_top_eV": {"0": 0.24, "-1": 0.28}, "formation_energy_with_fermi_level_in_mid_gap_eV": -0.21, "growth_for_these_energies": {"favours_the_defect": "most", "chemical_potentials_from_elements_at_0_K_eV": {"Cu": -0.22}, "in_equilibrium_with": ["the phases into which the crystal would decompose, in its place", "solid Si₂Te₃ from our own calculations", "solid SiTe₂ (structure by analogy)", "solid Cu₃SiTe₄ from Alexandria"]}}, "structure": {"cell": {"a": 6.038, "c": 12.176}, "sites": [["Ag", "2a", 0, 0, 0], ["Cu", "2b", 0, 0, 0.5], ["Zn", "2c", 0, 0.5, 0.25], ["Si", "2d", 0, 0.5, 0.75], ["Te", "8g", 0.228, 0.2461, 0.6266]], "relaxed_in": "r²SCAN+rVV10", "starting_structure": "a calculated one from the Open Quantum Materials Database"}, "ground_state": {"method": "r²SCAN+rVV10", "program": "our DFT code", "energy_above_hull_meV_per_atom": 28, "magnetic_order": "none"}, "notes_on_the_results": {"notes": ["Charges from +1 to −1 were calculated, in a supercell of 48 atoms whose images lie 11.3 Å apart. There, at one mean-value k-point, away from Γ, VASP relaxed six defect structures with PBEsol, and then, with r²SCAN+rVV10, the best at each charge that the defect held. A relaxation stops, often at its first step in the second functional, once it is predicted to gain under 4 meV more in the first or 8 meV in the second, and that gain is counted. One that runs out of steps may have up to 50 meV left. The size correction (after Kumagai and Oba) uses a static permittivity of 11.1 to 11.9 by axis, from our DFT code's perturbation theory with r²SCAN. That functional gives this crystal a direct gap of only 0.48 eV, so the permittivity is a rough one, from a coarse k-mesh that avoids the points of high symmetry.", "Aligned by the mean electrostatic potential, HSE06's valence-band top lies 0.36 eV below r²SCAN+rVV10's, and its conduction-band bottom 0.16 eV above r²SCAN+rVV10's, whose gap is 0.46 eV with the supercell's settings. These values leave out spin–orbit coupling, which narrows the ground state's gap by 0.17 eV. Unless it is said below, a deep level stays put while those edges move, so its depth changes by that edge's shift.", "The level (0/−1) is shallow: no deeper state of its hole was found by a search that began in PBEsol, and a hydrogen-like model with a calculated band mass of 0.4 free-electron masses binds it by roughly 0.04 eV.", "At a charge of −1, its 4 nearest Te (at first 2.55 Å away) move about 0.15 Å inwards.", "These energies put the crystal 28 meV per atom above its competing phases of other formulas, which is within the functional's error, so it is taken as level with them, which narrows the chemical potentials' range or fixes them.", "With the Fermi level less than 0.71 eV below the conduction-band bottom its energy is below zero, so it would form until it had pushed the Fermi level back."]}, "run_times": {"this_property": ["Our DFT code, r²SCAN single point, 2 runs (8 atoms): 7 s (4×4×4 k-mesh) and 31 s (200 k-points) on 4 vCPUs (Intel Xeon).", "Our DFT code, r²SCAN single point with band energies, 3 runs (8 atoms): from 6 s (5×5×5 k-mesh, bands at 3 k-points) to 46 s (5×5×5 k-mesh, bands at 97 k-points) on 4 vCPUs, summing to 63 s.", "Our DFT code, HSE06 single point with band energies (8 atoms, 75 k-points, bands at 2 k-points): 2.1 min on 16 vCPUs (AMD EPYC).", "Our DFT code, HSE06 single point (8 atoms, 75 k-points): 58 s on 16 vCPUs (AMD EPYC).", "Our DFT code, r²SCAN DFPT permittivity and Born charges with their ground state (8 atoms, 4×4×4 k-mesh): 3.7 min on 16 vCPUs (AMD EPYC).", "Our DFT code, r²SCAN DFPT Γ-point phonons with their ground state (8 atoms, 4×4×4 k-mesh): 13 min on 16 vCPUs (AMD EPYC).", "pydefect, finite-size charge corrections, 5 runs: 2 to 3 s each on 4 vCPUs (AMD EPYC), summing to 11 s.", "Its runs, timed or not, include those on the perfect crystal, and any on an element, but not those behind its hull of competing phases."]}}